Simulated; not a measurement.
{"formula": "Y3Au2Al7", "space_group": "Cmmm", "property": "electric field gradients and quadrupole couplings", "method": {"name": "r²SCAN", "program": "dft", "known_error": "These runs use's own PAW data, which differ from the ground state's."}, "notes": ["The gradients are for atoms at rest. Vzz is the tensor's principal value of largest size. A coupling is the size of eQVzz/h, for the isotope's tabulated quadrupole moment Q (Stone, IAEA, INDC(NDS)-0833, 2021). A site's number counts its element's sites in the structure's order.", "Spin–orbit coupling is left out, which can move the gradients at and beside Au. In our tests it moved some heavy elements' by next to nothing, and Bi's in Bi₂Se₃ by over half."], "caution": "Some of these results are doubtful; see the notes after them.", "structure": {"cell": {"a": 4.262, "b": 26.843, "c": 4.229}, "sites": [["Y", "2a", 0, 0, 0], ["Y", "4j", 0, 0.3164, 0.5], ["Au", "4i", 0, 0.1326, 0], ["Al", "2c", 0.5, 0, 0.5], ["Al", "4i", 0, 0.2248, 0], ["Al", "4i", 0, 0.4193, 0], ["Al", "4j", 0, 0.0806, 0.5]], "relaxed_in": "r²SCAN", "starting_structure": "a calculated one from the Alexandria database"}, "values": {"sites": {"Y1": {"Vzz_1e21_V_per_m2": 1.88, "asymmetry": 0.38}, "Y2": {"Vzz_1e21_V_per_m2": 0.55, "asymmetry": 0.09}, "Au": {"Vzz_1e21_V_per_m2": 2.95, "asymmetry": 0.67, "Vzz_axis": "along a", "isotope": "197Au", "quadrupole_coupling_size_MHz": 39.0, "highest_NQR_line_MHz": 20.9}, "Al1": {"Vzz_1e21_V_per_m2": 1.58, "asymmetry": 0.05, "isotope": "27Al", "quadrupole_coupling_size_MHz": 5.59, "highest_NQR_line_MHz": 1.68}, "Al2": {"Vzz_1e21_V_per_m2": 1.25, "asymmetry": 0.78, "isotope": "27Al", "quadrupole_coupling_size_MHz": 4.42, "highest_NQR_line_MHz": 1.21}, "Al3": {"Vzz_1e21_V_per_m2": 2.86, "asymmetry": 0.13, "isotope": "27Al", "quadrupole_coupling_size_MHz": 10.1, "highest_NQR_line_MHz": 3.03}, "Al4": {"Vzz_1e21_V_per_m2": 3.08, "asymmetry": 0.12, "isotope": "27Al", "quadrupole_coupling_size_MHz": 10.9, "highest_NQR_line_MHz": 3.27}}}, "ground_state": {"method": "r²SCAN", "program": "dft", "energy_above_hull_meV_per_atom": 52, "magnetic_order": "none"}, "notes_on_the_results": {"notes": ["At Au, a coarser mesh of k-points changes the gradient by 17%.", "By Löwdin's projections in the DFT code, Au's d orbitals hold 9.51 electrons, and dxy + dx²−y² − (dxz + dyz)/2 − dz² is 0.00, with z along the axis of Vzz. These counts move charge from anions to cations, so they compare only between sites with like neighbours, and to about 0.03 electron. A positive imbalance makes Vzz more positive, but uneven p orbitals, which aren't counted, often outweigh it.", "The gradient at Au is less sure than the known error says. Those of linear gold(I) were 11 to 38% too small, and those of square-planar gold(III) up to 1.9 mm/s off, most of all where the measured one is near zero.", "At Y1, Y2, Al1, Al2, Al3 and Al4, a coarser mesh of k-points may change the gradient by up to a quarter, or by 0.04 × 10²¹ V/m² where it is small.", "The remaining notes are on the crystal's structure and ground state.", "Another structure of this formula, one built by analogy with a form of Y₃Cu₂Al₇, in space group R-3m, lies 32 meV per atom below the crystal."]}, "run_times": {"this_property": ["r²SCAN single point with electric field gradients (12 atoms, 832 k-points): 96 s on 4 vCPUs (Intel Xeon).", "r²SCAN single point with electric field gradients on a coarser k-mesh as a check (12 atoms, 384 k-points): 29 s on 4 vCPUs (Intel Xeon).", "r²SCAN single point (12 atoms, 384 k-points): 14 s on 16 vCPUs (Intel Xeon).", "Together these used 12 vCPU-minutes."]}}